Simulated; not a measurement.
{"formula": "La3PdGe3", "space_group": "Imm2", "property": "magnetic moments under pressure", "method": {"name": "r²SCAN, from cells of slightly less and more volume with the shape and atoms relaxed, at 0 K", "program": "dft", "known_error": "In our tests of r²SCAN on three strongly magnetic metals, the net moment's fall with pressure was within 12% of the measured one in two of them, but three times too small in YFe₂, and in 29 crystals whose d ln m/d ln V was 1 or more, another meta-GGA found no magnetic order in half, and typically differed by a factor of two in the rest."}, "caution": "Some of these results are doubtful; see the notes after them.", "structure": {"cell": {"a": 4.277, "b": 4.396, "c": 19.028}, "sites": [["La", "2a", 0, 0, 0], ["La", "2a", 0, 0, 0.3666], ["La", "2b", 0, 0.5, 0.6815], ["Pd", "2b", 0, 0.5, 0.1165], ["Ge", "2a", 0, 0, 0.5412], ["Ge", "2a", 0, 0, 0.8268], ["Ge", "2b", 0, 0.5, 0.2446]], "relaxed_in": "r²SCAN", "starting_structure": "a calculated one from the Alexandria database"}, "values": {"log_moment_slope_with_log_volume": null, "hydrostatic_bulk_modulus_GPa": 70.3}, "ground_state": {"method": "r²SCAN", "program": "dft", "energy_above_hull_meV_per_atom": 43, "magnetic_order": "ferromagnetic", "kind_of_order_is_decided_in_this_method": false}, "notes_on_the_results": {"notes": ["With 2% less and more volume (steps of 0.02 in ln V), and the shape and atoms relaxed, in the same magnetic order, the pressure changes by +1.47 and −1.35 GPa, which is a bulk modulus of 70.3 GPa. Each 1% of volume changes a by 0.34%, b by 0.38% and c by 0.28%.", "The integral of the spin density's size, which is 0.13 μB per atom, changes by +0.40% when squeezed and by −1.23% when stretched. Those make no single slope, as where the spin state changes. The squeezed side alone gives a d ln m/d ln V of −0.20 and the stretched side −0.61, and neither counts as a result.", "The remaining notes are on the crystal's structure and ground state.", "The magnetic order is undecided, since a rougher run with opposed spins, which are slight within the atomic spheres, ended near or below parallel spins and wasn't followed up. DFT often gives a metal weak moments that the real one lacks, so this one's may not be real."]}, "run_times": {"this_property": ["r²SCAN relaxation in a fixed cell, 8 runs (7 atoms, 512 k-points, spin-polarised): from 42 s (2 steps) to 79 s (4 steps) on 16 vCPUs (AMD EPYC), summing to 7.9 min."]}}